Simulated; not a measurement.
{"material": "amorphous Si₀.₈Ga₀.₂O₁.₉ on Ge", "family": "amorphous insulators on silicon, germanium and other cubic channels", "design": {"channel": "Ge", "host": "Si", "guest": "Ga", "share": 0.2, "nitrogen": 0}, "what": "one cell of amorphous Si₀.₈Ga₀.₂O₁.₉", "formula": "Ga8O76Si32", "method": "Quenched from the melt with the learned potential PET-MAD, which also gave the vibrations, and relaxed with its cell in r²SCAN (our DFT code). The gap with vibrations is from one snapshot, so its difference from the gap at rest is noisy. A gap is at Γ. It passes over one filled level for every 20 anions, and up to as many empty ones that are spread over fewer than ten atoms. The optical permittivity is from r²SCAN in VASP.", "check_against_measurements": {"summary": "This method failed its check, against internal photoemission from one group on 12 channels and photoemission from seven groups on silicon. Between channels, a change in the insulator's conduction edge over the channel's valence edge was 0.68 eV off (root mean square), where 0.5 was allowed and predicting no change gives 0.70. A change of insulator was 0.69 eV off for electrons, against 0.64, and 0.87 for holes, against 0.92. Without silica, both were about twice as far off as predicting no change. Against internal photoemission, the conduction edges of insulators other than silica lay 0.5 eV too low on silicon, on average, and 0.5 eV too high on germanium. Barriers for holes were 0.7 eV too high on average, and Al₂O₃'s and HfO₂'s on silicon 0.9 to 2.3 eV too high. Nine of the alloy channels weren't compared, SiGe among them. The channel's gap, which the barrier for electrons subtracts, is unchecked, as are the density, the permittivity and the bonds.", "properties": {}}, "caveats": ["By our own rule, a cell is partly crystallised if its cations' strongest Bragg peak is over half a perfect crystal's. Glassy ones have 0.15 to 0.4 of it, and some lie between.", "The hybrid's gaps of these glasses can miss those of real films by about 2 eV either way. Silica's is 9.9 eV against a measured 8.9 (Afanas'ev and Stesmans, 2000)."], "quench_ps": 13.8, "partly_crystallised": false, "density_g_cm3": 2.528, "optical_permittivity_zz": 2.214, "gap_ev": {"r2scan": 4.653, "hse06": 5.849, "dielectric_dependent_pbe0": 8.759, "dielectric_dependent_pbe0_with_vibrations": 8.582}, "cations": {"Ga": {"anions_around": 3.875, "median_bond_angstrom": 1.797}, "Si": {"anions_around": 4.0, "median_bond_angstrom": 1.624}}, "largest_force_left_ev_angstrom": 0.048, "structure_from_learned_potential": {"lattice_angstrom": [[12.006, 0.0, 0.0], [0.0, 12.006, 0.0], [0.0, 0.0, 12.006]], "sites_fractional": [["O", 0.7604, 0.9275, 0.7715], ["Ga", 0.5544, 0.7328, 0.8353], ["O", 0.7688, 0.8631, 0.9753], ["O", 0.3603, 0.5656, 0.4197], ["Si", 0.2146, 0.4241, 0.5961], ["O", 0.8619, 0.1211, 0.7401], ["Si", 0.8322, 0.9158, 0.3173], ["O", 0.0002, 0.3344, 0.0725], ["Si", 0.601, 0.3213, 0.7462], ["O", 0.5257, 0.6161, 0.5937], ["O", 0.3873, 0.0063, 0.804], ["Si", 0.4208, 0.3252, 0.9323], ["O", 0.2801, 0.6496, 0.0201], ["Si", 0.4117, 0.1195, 0.0914], ["O", 0.4902, 0.9229, 0.2918], ["O", 0.4429, 0.0073, 0.0252], ["Si", 0.0821, 0.8708, 0.6812], ["Si", 0.4781, 0.2234, 0.2993], ["O", 0.5707, 0.2188, 0.3974], ["Si", 0.0925, 0.7031, 0.3168], ["O", 0.1958, 0.9403, 0.6992], ["O", 0.5715, 0.8924, 0.8834], ["O", 0.1662, 0.6799, 0.4259], ["O", 0.1628, 0.3805, 0.4791], ["O", 0.6132, 0.8761, 0.1167], ["Si", 0.6542, 0.6271, 0.2128], ["O", 0.0352, 0.8631, 0.5523], ["O", 0.16, 0.2268, 0.3133], ["Si", 0.8993, 0.8551, 0.5365], ["O", 0.5878, 0.7305, 0.2757], ["O", 0.5915, 0.2606, 0.6226], ["Si", 0.8793, 0.5475, 0.3035], ["O", 0.7389, 0.5345, 0.6008], ["O", 0.8342, 0.7658, 0.6128], ["O", 0.4729, 0.4059, 0.0299], ["O", 0.4979, 0.6638, 0.9572], ["O", 0.8811, 0.4761, 0.4183], ["Si", 0.5237, 0.8286, 0.2038], ["Si", 0.0624, 0.9705, 0.2657], ["O", 0.1357, 0.3619, 0.6986], ["O", 0.6622, 0.6549, 0.7683], ["Si", 0.4725, 0.7493, 0.5977], ["Si", 0.028, 0.434, 0.1528], ["O", 0.5664, 0.4211, 0.4723], ["Ga", 0.1725, 0.0035, 0.0491], ["Ga", 0.4423, 0.4881, 0.5201], ["Si", 0.0953, 0.3258, 0.3764], ["O", 0.8885, 0.192, 0.9658], ["O", 0.9082, 0.4893, 0.1855], ["O", 0.4661, 0.7819, 0.7247], ["O", 0.576, 0.4534, 0.7222], ["Ga", 0.21, 0.271, 0.8218], ["O", 0.3891, 0.2124, 0.0005], ["O", 0.0139, 0.5396, 0.7457], ["Si", 0.7022, 0.9473, 0.89], ["Ga", 0.5903, 0.9004, 0.4038], ["O", 0.7154, 0.6855, 0.1056], ["O", 0.1216, 0.5084, 0.0876], ["O", 0.868, 0.8227, 0.4088], ["O", 0.7185, 0.3021, 0.8033], ["Ga", 0.7847, 0.1788, 0.8584], ["Si", 0.2317, 0.5753, 0.1212], ["O", 0.0821, 0.4152, 0.2761], ["Si", 0.6313, 0.565, 0.6749], ["Si", 0.252, 0.0296, 0.7859], ["O", 0.3385, 0.7776, 0.3439], ["O", 0.3455, 0.4027, 0.6017], ["O", 0.5048, 0.2871, 0.8348], ["O", 0.0864, 0.8349, 0.2844], ["O", 0.1792, 0.0179, 0.3233], ["O", 0.4201, 0.7687, 0.1365], ["O", 0.9408, 0.9987, 0.3179], ["O", 0.6882, 0.0747, 0.9201], ["Si", 0.4594, 0.4481, 0.1576], ["Si", 0.8646, 0.993, 0.7117], ["O", 0.5635, 0.5322, 0.1839], ["O", 0.9975, 0.6194, 0.5511], ["O", 0.7518, 0.59, 0.2972], ["O", 0.2441, 0.1533, 0.7367], ["O", 0.056, 0.0177, 0.1408], ["Si", 0.4413, 0.9417, 0.9065], ["O", 0.2856, 0.106, 0.1545], ["Si", 0.9917, 0.2724, 0.9518], ["Ga", 0.2723, 0.8141, 0.2194], ["O", 0.9653, 0.3545, 0.8426], ["Si", 0.2478, 0.1299, 0.2881], ["O", 0.183, 0.6667, 0.2143], ["Si", 0.0023, 0.406, 0.7267], ["O", 0.1946, 0.0134, 0.9059], ["O", 0.9742, 0.6447, 0.3123], ["O", 0.1043, 0.7401, 0.7142], ["O", 0.235, 0.8771, 0.0972], ["Si", 0.0802, 0.6212, 0.657], ["O", 0.3627, 0.1672, 0.3486], ["O", 0.9751, 0.2848, 0.4243], ["Si", 0.3903, 0.7253, 0.0063], ["O", 0.8209, 0.8592, 0.1943], ["O", 0.7585, 0.3045, 0.4843], ["O", 0.1138, 0.2255, 0.9274], ["O", 0.4598, 0.3491, 0.2508], ["Si", 0.7353, 0.8205, 0.0973], ["O", 0.3075, 0.3714, 0.8785], ["O", 0.5537, 0.8289, 0.5255], ["Ga", 0.8542, 0.6225, 0.5865], ["O", 0.3694, 0.83, 0.9263], ["O", 0.1929, 0.5552, 0.6211], ["Si", 0.622, 0.3016, 0.4965], ["O", 0.9806, 0.929, 0.7498], ["O", 0.5018, 0.1495, 0.1868], ["O", 0.8514, 0.9747, 0.5769], ["Si", 0.3029, 0.6855, 0.4352], ["O", 0.347, 0.7385, 0.5513], ["O", 0.9274, 0.3808, 0.6165], ["Si", 0.881, 0.3586, 0.4895], ["O", 0.3364, 0.5068, 0.1704], ["O", 0.7148, 0.9671, 0.3578]]}, "structure_after_r2scan": {"lattice_angstrom": [[11.825, -0.181, -0.087], [-0.181, 12.48, -0.091], [-0.087, -0.091, 11.9]], "sites_fractional": [["O", 0.763, 0.921, 0.776], ["Ga", 0.5589, 0.7342, 0.8443], ["O", 0.7716, 0.8699, 0.9824], ["O", 0.3622, 0.5729, 0.4148], ["Si", 0.2163, 0.4234, 0.5915], ["O", 0.8782, 0.1037, 0.7535], ["Si", 0.8351, 0.911, 0.3266], ["O", 0.0136, 0.3392, 0.065], ["Si", 0.6006, 0.321, 0.7414], ["O", 0.5244, 0.611, 0.6064], ["O", 0.3927, 0.0044, 0.8059], ["Si", 0.4166, 0.3213, 0.9255], ["O", 0.2723, 0.659, 0.0157], ["Si", 0.4065, 0.1247, 0.0853], ["O", 0.4959, 0.915, 0.3014], ["O", 0.4441, 0.0147, 0.0264], ["Si", 0.0887, 0.8579, 0.688], ["Si", 0.4701, 0.2392, 0.2907], ["O", 0.5656, 0.2374, 0.3878], ["Si", 0.0928, 0.7055, 0.3158], ["O", 0.2026, 0.9305, 0.7054], ["O", 0.5726, 0.8925, 0.89], ["O", 0.1643, 0.6777, 0.4265], ["O", 0.1663, 0.3764, 0.4723], ["O", 0.6114, 0.8718, 0.1214], ["Si", 0.652, 0.6296, 0.2065], ["O", 0.0403, 0.8511, 0.5582], ["O", 0.1448, 0.2234, 0.3046], ["Si", 0.9024, 0.8468, 0.5423], ["O", 0.5879, 0.726, 0.2754], ["O", 0.5788, 0.2743, 0.6124], ["Si", 0.878, 0.5478, 0.2985], ["O", 0.7384, 0.536, 0.6106], ["O", 0.8325, 0.7604, 0.6151], ["O", 0.4645, 0.4063, 0.0223], ["O", 0.4943, 0.6741, 0.9651], ["O", 0.8791, 0.4842, 0.4166], ["Si", 0.5246, 0.824, 0.2114], ["Si", 0.0643, 0.9647, 0.2687], ["O", 0.1372, 0.3596, 0.6919], ["O", 0.6633, 0.6515, 0.7829], ["Si", 0.4753, 0.7397, 0.6062], ["Si", 0.0296, 0.4366, 0.149], ["O", 0.5665, 0.4328, 0.466], ["Ga", 0.1722, 0.9981, 0.0525], ["Ga", 0.4422, 0.4956, 0.5143], ["Si", 0.0935, 0.3269, 0.3671], ["O", 0.8775, 0.2082, 0.9677], ["O", 0.9069, 0.4808, 0.1858], ["O", 0.4694, 0.7773, 0.7327], ["O", 0.5848, 0.451, 0.7344], ["Ga", 0.2044, 0.2591, 0.8099], ["O", 0.3846, 0.2116, 0.9924], ["O", 0.0244, 0.5351, 0.7494], ["Si", 0.7051, 0.9468, 0.894], ["Ga", 0.5935, 0.8931, 0.4169], ["O", 0.7143, 0.6914, 0.1022], ["O", 0.1122, 0.5223, 0.0858], ["O", 0.8709, 0.8172, 0.412], ["O", 0.7206, 0.285, 0.7852], ["Ga", 0.7842, 0.172, 0.8519], ["Si", 0.2277, 0.5856, 0.1174], ["O", 0.0919, 0.4156, 0.2692], ["Si", 0.6321, 0.5628, 0.6881], ["Si", 0.2557, 0.0256, 0.7883], ["O", 0.3386, 0.7808, 0.3542], ["O", 0.3494, 0.409, 0.5974], ["O", 0.5064, 0.2861, 0.8325], ["O", 0.0922, 0.8349, 0.2907], ["O", 0.1807, 0.0234, 0.3225], ["O", 0.4144, 0.7705, 0.1431], ["O", 0.9463, 0.9917, 0.3285], ["O", 0.69, 0.0702, 0.9176], ["Si", 0.4523, 0.4539, 0.1487], ["Si", 0.8742, 0.9804, 0.7207], ["O", 0.5601, 0.536, 0.1738], ["O", 0.9974, 0.618, 0.5558], ["O", 0.7508, 0.5893, 0.2884], ["O", 0.244, 0.1415, 0.7334], ["O", 0.0507, 0.0019, 0.1408], ["Si", 0.4436, 0.943, 0.9109], ["O", 0.2779, 0.1099, 0.1479], ["Si", 0.9892, 0.2765, 0.9456], ["Ga", 0.2731, 0.8186, 0.2281], ["O", 0.965, 0.3556, 0.8369], ["Si", 0.2393, 0.1362, 0.2824], ["O", 0.1852, 0.6741, 0.2137], ["Si", 0.0065, 0.4075, 0.7237], ["O", 0.199, 0.0161, 0.9101], ["O", 0.9732, 0.6453, 0.3037], ["O", 0.1134, 0.7322, 0.7179], ["O", 0.2424, 0.8855, 0.1071], ["Si", 0.0859, 0.6161, 0.6596], ["O", 0.3541, 0.1836, 0.3416], ["O", 0.9674, 0.2972, 0.412], ["Si", 0.3853, 0.7338, 0.0089], ["O", 0.8217, 0.8582, 0.2014], ["O", 0.7541, 0.3169, 0.4807], ["O", 0.1037, 0.2192, 0.9137], ["O", 0.4492, 0.3586, 0.2415], ["Si", 0.7351, 0.822, 0.1011], ["O", 0.303, 0.3603, 0.8664], ["O", 0.5593, 0.813, 0.5315], ["Ga", 0.8528, 0.6231, 0.5873], ["O", 0.3674, 0.8361, 0.9316], ["O", 0.1935, 0.5496, 0.6155], ["Si", 0.6162, 0.3168, 0.4895], ["O", 0.9867, 0.9124, 0.7582], ["O", 0.4962, 0.1627, 0.1823], ["O", 0.8603, 0.9628, 0.5844], ["Si", 0.3031, 0.6854, 0.4376], ["O", 0.3468, 0.7288, 0.56], ["O", 0.9294, 0.3878, 0.6107], ["Si", 0.8795, 0.369, 0.4828], ["O", 0.3321, 0.5155, 0.1598], ["O", 0.7199, 0.9595, 0.3723]]}, "run_times": ["r²SCAN and HSE06 on the channel's crystal in our DFT code (8 atoms): 44 s on 16 vCPUs (Intel Xeon).", "melt, quench and vibrations of the glass with PET-MAD, 6 runs (116 atoms): 928 to 2,333 s each on 4 vCPUs (AMD EPYC, Intel Xeon).", "r²SCAN relaxation of the glass in our DFT code, 6 runs (116 atoms): 116 to 770 s each on 16 vCPUs (AMD EPYC, Intel Xeon).", "levels of the glass in our DFT code, once with HSE06 and twice with dielectric-dependent PBE0, 6 runs (116 atoms): 387 to 1,150 s each on 16 vCPUs (AMD EPYC, Intel Xeon).", "melt and quench of the insulator on the channel with PET-MAD, 10 runs (249 atoms): 586 to 1,186 s each on 16 vCPUs (Intel Xeon).", "r²SCAN relaxation of the stack in our DFT code, 10 runs (249 atoms): 223 to 527 s each on 16 vCPUs (AMD EPYC, Intel Xeon)."]}